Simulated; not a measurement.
{"formula": "LiAlSe2", "space_group": "Pna2_1", "property": "Seebeck coefficient against doping and temperature", "of": {"carriers": "holes"}, "method": {"name": "Boltzmann equation at a constant relaxation time, on r²SCAN's bands with spin–orbit coupling", "program": "The DFT code and BoltzTraP2 26.3.1", "known_error": "In our only tests with gaps over 1 eV in r²SCAN, on three oxides and TiCoSb, whose gaps reach 2.2 eV, it fell short of all 14 measured coefficients, typically by a third. Our checks add no k-points between the lines that a note describes, so a value can occasionally be off by several times what they show, above all where many bands cross near an edge, as in a supercell."}, "notes": ["Each mass is that of one parabolic band with as many holes and the same conductivity or Seebeck coefficient.", "The values without an axis are for grains of all orientations side by side.", "While one sign of carrier conducts, the coefficient depends on how the relaxation time changes with energy, and not on its length. The second set of values has scattering in proportion to the density of states, which in doped crystals missed measurements by more, nearly always falling short, and sometimes had the wrong sign.", "Doping only moves the Fermi level in the static crystal's bands, which is crude at 10²¹ per cm³. Phonon drag and polarons are left out, and whether the crystal can be so doped or so heated isn't calculated.", "The remaining notes are on the crystal's structure and ground state.", "The gap in r²SCAN is typically 20 to 30% too narrow, by our tests."], "values": {"net_doping_per_cm3": [1e+18, 1e+19, 1e+20, 1e+21], "seebeck_coefficient_microvolt_per_K": {"300 K": [516, 323, 163, 66], "600 K": [659, 461, 273, 120], "900 K": [733, 535, 340, 162]}, "seebeck_coefficient_with_scattering_by_density_of_states_microvolt_per_K": {"300 K": [427, 233, 73, -1], "600 K": [551, 354, 167, 26], "900 K": [631, 433, 239, 67]}, "seebeck_coefficient_by_axis_microvolt_per_K": {"a": {"300 K": [498, 304, 140, 59], "600 K": [635, 438, 251, 109], "900 K": [716, 518, 324, 152]}, "b": {"300 K": [553, 358, 189, 63], "600 K": [676, 478, 286, 118], "900 K": [741, 543, 346, 164]}, "c": {"300 K": [526, 334, 179, 76], "600 K": [678, 481, 292, 132], "900 K": [747, 549, 353, 170]}}, "conductivity_over_relaxation_time_1e18_per_ohm_m_s": {"300 K": [0.023, 0.23, 1.9, 13], "600 K": [0.015, 0.15, 1.4, 9.7], "900 K": [0.0095, 0.095, 0.92, 7.2]}, "conductivity_over_relaxation_time_by_axis_1e18_per_ohm_m_s": {"a": {"300 K": [0.037, 0.35, 2.7, 14], "600 K": [0.019, 0.19, 1.7, 11], "900 K": [0.011, 0.11, 1.1, 7.9]}, "b": {"300 K": [0.013, 0.13, 1.3, 11], "600 K": [0.011, 0.11, 1.0, 7.8], "900 K": [0.0073, 0.072, 0.71, 5.7]}, "c": {"300 K": [0.02, 0.19, 1.7, 14], "600 K": [0.014, 0.14, 1.4, 11], "900 K": [0.0099, 0.099, 0.97, 8.0]}}, "fermi_level_below_the_valence_band_top_eV": {"300 K": [-0.09, -0.03, 0.05, 0.18], "600 K": [-0.26, -0.14, -0.01, 0.14], "900 K": [-0.47, -0.29, -0.11, 0.09]}, "conductivity_mass_in_electron_masses": {"300 K": [1.2, 1.2, 1.5, 2.2], "600 K": [1.9, 1.9, 2.1, 2.9], "900 K": [3.0, 3.0, 3.1, 3.9]}, "seebeck_mass_in_electron_masses": {"300 K": [1.2, 1.2, 1.5, 2.3], "600 K": [1.8, 1.8, 1.9, 2.3], "900 K": [2.1, 2.1, 2.2, 2.3]}, "highest_power_factor_over_relaxation_time_1e10_W_per_m_K2_s": {"300 K": 6.6, "600 K": 15, "900 K": 19}, "doping_at_that_power_factor_per_cm3": {"300 K": 5e+20, "600 K": 6e+20, "900 K": 8e+20}, "seebeck_coefficient_at_that_power_factor_microvolt_per_K": {"300 K": 94, "600 K": 152, "900 K": 176}, "with_a_coefficient_of_at_least_100_microvolt_per_K": {"highest_power_factor_over_relaxation_time_1e10_W_per_m_K2_s": {"300 K": 6.6}, "doping_at_that_power_factor_per_cm3": {"300 K": 4e+20}, "seebeck_coefficient_at_that_power_factor_microvolt_per_K": {"300 K": 101}}, "gap_of_these_bands_eV": 3.71}, "structure": {"cell": {"a": 6.855, "b": 8.284, "c": 6.563}, "sites": [["Li", "4a", 0.0865, 0.1221, 0], ["Al", "4a", 0.0733, 0.626, 0.0037], ["Se", "4a", 0.0644, 0.616, 0.3692], ["Se", "4a", 0.0943, 0.1369, 0.39]], "relaxed_in": "r²SCAN", "starting_structure": "a measured one from the Crystallography Open Database"}, "ground_state": {"method": "r²SCAN", "program": "dft", "energy_above_hull_meV_per_atom": 0, "magnetic_order": "none"}, "notes_on_the_results": {"notes": ["The bands have a gap of 3.71 eV, against a gap of 3.81 eV without spin–orbit coupling.", "Within 0.3 eV of their top, the valence bands have maxima at Γ (one valley), at Γ (one valley, 0.10 eV lower), at the zone-boundary point k = (0, 0, 0.5) (one valley, in one spin–orbit branch, 0.25 eV lower), at the zone-boundary point k = (0.5, 0, 0) (one valley, 0.25 eV lower) and further off at other points. Here k is in the reciprocal axes of the conventional cell. Valleys with a barrier of under 15 meV between them count as one. Where the coupling parts the spins, a valley that is named for a point may lie beside it. Where two bands cross, the interpolation can make the crossing look like a valley.", "The sums count the calculated bands' states within 1.2 eV of the band edges, with BoltzTraP2's limit on the Fermi function's argument (fd._FD_XMAX) set to 60. For the second set, our script finds the mean squared velocity at each energy in bins of 0.005 meV, on up to eight randomly shifted k-meshes.", "BoltzTraP2 interpolated the bands from 571 k-points that symmetry leaves distinct, and misses further points near the edges by about 2 meV. The crystal's lattice planes lie up to 8.3 Å apart, so each k-point near a band edge was put on a line of 12 across the zone, at right angles to those planes. As a check, the sums were repeated with lines of half as many, and with a Fourier series that is smoother from one line to the next, each time with other random shifts. That changes the given tables of Seebeck coefficients and conductivities by 3% or less, with a coefficient's size taken as at least 86 μV/K and at most 500.", "The highest power factor is sought among the dopings of 10¹⁷ to 10²¹ per cm³ that give the coefficient the carriers' own sign, and leave the Fermi level within 0.5 eV of the gap. At 300 K its coefficient is under 100 μV/K in size, so the carriers' own conduction of heat would leave a poor thermoelectric."]}, "run_times": {"this_property": ["r²SCAN+SOC single point with band energies, 3 runs (16 atoms, 36 k-points): from 26 s (bands at 26 k-points) to 83 s (bands at 107 k-points) on 16 vCPUs (AMD EPYC), summing to 2.9 min.", "r²SCAN+SOC single point with band energies, 2 runs (16 atoms, 36 k-points, bands at 198 k-points): 3.3 to 4.1 min each on 16 vCPUs (Intel Xeon).", "BoltzTraP2, band interpolation and Boltzmann transport, 3 runs (16 atoms, 32 bands): from 29 s to 34 s (both of those: 571 irreducible k-points) on 4 vCPUs (Intel Xeon), summing to 96 s.", "BoltzTraP2, band interpolation and search for valleys (16 atoms, 32 bands, 181 irreducible k-points): 2 s on 4 vCPUs (Intel Xeon).", "Together these used 2.9 vCPU-hours."]}}